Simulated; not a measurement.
{"formula": "LaTiSi", "space_group": "P4/nmm", "property": "magnetic ground state among collinear orders", "method": {"name": "r²SCAN", "program": "dft", "known_error": "On metals with no moment on V to Ni or in an f shell in our tests, it told rightly whether a magnet has a net moment or is an antiferromagnet in 4 of 7, gave moments to 7 of 18 that have no magnetic order, and made weak magnets' moments several times too large. Its competing phases and elements may have used any of our builds. Put on one zero, their energies agreed within 0.13 meV per atom in nine of ten, but about one magnetic run in fifty ended in another state."}, "notes": ["The moments are spins alone, and a site's is that within a sphere whose radius is about 0.4 of its atom's shortest bond.", "r²SCAN can give a metal moments that are too large, or that the real one lacks, and can choose the wrong order."], "caution": "Some of these results are doubtful; see the notes after them.", "values": {"magnetic_order": "antiferromagnetic", "kind_of_order_is_decided_in_this_method": true, "net_moment_μB_per_formula_unit": 0.0, "site_moments_μB": {"La": [0.23, -0.23, 0.0], "Ti": [0.82, -0.82], "Si": [0.06, -0.06, 0.0]}, "list_of_orders": [{"order": "the ground state's order (spins opposed in 1/4 of the Ti–Ti pairs at 2.91 Å, half at 4.12 Å and none at 8.26 Å)", "energy_meV_per_magnetic_atom": -22}, {"order": "parallel spins", "energy_meV_per_magnetic_atom": 0}, {"order": "spins opposed in half of the Ti–Ti pairs at 2.91 Å, all at 4.12 Å and none at 8.26 Å (0.6 μB on Ti)", "energy_meV_per_magnetic_atom": 13.6}, {"order": "spins opposed in half of the Ti–Ti pairs at 2.91 Å, half at 4.12 Å and all at 8.26 Å (0.6 μB on Ti)", "energy_meV_per_magnetic_atom": 28}]}, "structure": {"origin_choice": 2, "cell": {"a": 4.126, "c": 8.242}, "sites": [["La", "2c", 0.25, 0.25, 0.3477], ["Ti", "2a", 0.75, 0.25, 0], ["Si", "2c", 0.25, 0.25, 0.7932]], "relaxed_in": "r²SCAN", "starting_structure": "a calculated one from the Alexandria database"}, "ground_state": {"method": "r²SCAN", "program": "dft", "energy_above_hull_meV_per_atom": 23}, "notes_on_the_results": {"notes": ["By their coarse meshes of k-points, the list's energies can be several meV off.", "Spins are opposed in 1/4 of the Ti–Ti pairs at 2.92 Å and in half at 4.13 Å. The spins form (110) layers 2.9 Å apart, two up and two down.", "This is the lowest state found from ten collinear starts. The list's distances and energies, per Ti, are from rougher runs with fewer k-points, on the structure relaxed from parallel spins. With the two compared states relaxed and with the full k-points, this state lies 26 meV per Ti below parallel spins. The list leaves out further states, from +45 up.", "In its magnetic order, a distortion shifts atoms by up to 0.03 Å, which is averaged out in the structure that is given."]}}